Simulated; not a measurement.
{"property": "binding energies and charge levels of a defect pair", "host": "germanium", "formula": "Ge", "space_group": "Fd-3m", "defect": "an interstitial H next to an interstitial O", "symbol": "H_i–O_i", "method": "The defects' values and the gaps are calculated by DFT, and not measured. The main ones are the hybrid HSE06's, with r²SCAN's beside them where those were obtained. The program is the DFT code, a plane-wave PAW code, at 420 eV, with one mean-value k-point in each supercell. In every functional the cell is held at r²SCAN's lattice, and the host's sites and the distances between them are r²SCAN's. At each charge r²SCAN relaxed many starts in the small cell (sites, bonds made or broken, spins and random moves), and the best of those in the main cell. HSE06 then relaxed the best few at the charges that might be stable, with further starts where a carrier might settle on one atom. In the main cell the lowest states' energies add r²SCAN's change from that k-point to a 2×2×2 mesh. Charged cells have Kumagai and Oba's correction (Phys. Rev. B 89, 195205), by our own code, with the static permittivity. Band edges are the perfect crystal's in the same functional, a hybrid's from a coarse mesh plus r²SCAN's change to a fine one, and they aren't shifted to the measured gap. As a check of the size, r²SCAN's lowest structures were relaxed again in the large cell. There is no spin–orbit coupling, dispersion term or vibrational energy. Each run's spin is collinear and fixed. Open shells with no net spin were tried only on dangling bonds in a covalent crystal, or where some moments had turned over by themselves. Holes on separate anions were mostly tried only with parallel spins, so their net spin is undecided.", "known_error": "Against 60 measured levels of pairs, most of them in Si and none a deep one in an oxide, this method's HSE06 missed by 0.09 eV on average and by at most 0.42, so close levels or spins may be in the wrong order, and 14 of the 60 came out metastable or at or beyond a band's edge. Against 18 measured binding energies HSE06 missed by 0.21 eV on average and by at most 0.74, nearly always binding too strongly. Other functionals' values weren't checked against measurements. Levels in wide-gap oxides and nitrides are probably less sure, since they move with the share of exact exchange. The large cell moved about 95% of r²SCAN's levels and bindings by 0.09 eV or less, though it tends to move a layered host's further. Searching 61 defects again, with three times the random moves, found a lower state in HSE06 for 5 of them, by 0.2 to 0.5 eV, and at 7 of 183 stable charges.", "definitions": "The two parts are nearest neighbours of their kinds of site, and an interstitial lies beside its partner or on an atom beside it. A binding energy is the separate parts' energy less the pair's, so it's positive where they attract. At a fixed charge the parts share it in the cheapest way that their counted states allow, which may leave a hole (h⁺) or an electron (e⁻) to the crystal. At a given Fermi level each has its own stable charge, and electrons come and go at that level. A neutral defect is the lowest of its neutral state and its charged ones with their carriers given to the crystal, at the band's edge or self-trapped. Each charge has the lowest sites, shape and spin that were found for it, so a level may join states on unlike sites. Levels are thermodynamic. Stable charges, structures and unlabelled values are HSE06's. A level at or just beyond an edge is of a localised state, and may lie inside the real gap, above all where HSE06's is too narrow. Another functional's values are for the same charges, from its own valence band, and may lie outside its own gap. They're left out where no such state was obtained in it, or its lowest isn't counted. A state isn't counted if a carrier has over 30% of its weight spread on the far half of the atoms, so shallow, hydrogen-like levels are missing, and such a donor or acceptor shows as charged across the gap. Nor is one in which the host breaks down at an extreme charge, by joining its anions with more holes than the parts bring or by further atoms leaving their sites, though most that have a milder charge's shape do count, as do most pairs with v_O at +2. Such states weren't searched in full. A state's energy is its cell's less the perfect cell's, with its electrons exchanged at the valence band's top and no reservoir for its atoms. Its nearest atoms are in Å from its middle. An atom's moment is the spin in its share of the cell, which can be a neighbour's dangling bond's. A small v is a vacancy.", "notes_with_values_in_HSE06_unless_they_name_another_method": [], "band_gap_eV": {"HSE06": 0.75, "r2SCAN": 0.35}, "binding_energies": {"at_fixed_charge": [{"reaction": "H_i(+1) + O_i(0) → H_i–O_i(+1)", "binding_eV": {"HSE06": 1.04, "r2SCAN": 0.89, "r2SCAN_in_the_large_cell": 0.89}}], "by_fermi_level_in_HSE06": [{"fermi_level": "the valence band's top", "reaction": "H_i(+1) + O_i(0) → H_i–O_i(+1)", "binding_eV": {"HSE06": 1.04}}, {"fermi_level": "mid-gap", "reaction": "H_i(+1) + O_i(0) → H_i–O_i(+1)", "binding_eV": {"HSE06": 1.04}}, {"fermi_level": "the conduction band's bottom", "reaction": "H_i(-1) + O_i(0) → H_i–O_i(+1) + 2 e⁻", "binding_eV": {"HSE06": 0.44}}], "between_neutral_defects_in_HSE06": {"binding_eV": {"HSE06": 0.96}, "with_their_carriers_in_the_crystal": ["H_i–O_i(+1)"]}}, "stable_charges_in_HSE06": [1], "charge_transition_levels": [], "levels_at_or_just_beyond_an_edge_in_HSE06": [{"transition": "(+1/-1)", "above_valence_band_eV": {"HSE06": 0.79, "r2SCAN": 0.56, "r2SCAN_in_the_large_cell": 0.57}, "below_conduction_band_in_HSE06_eV": -0.04}], "parts_alone": {"H_i": {"stable_charges_in_HSE06": [1, -1], "charge_transition_levels": [{"transition": "(+1/-1)", "above_valence_band_eV": {"HSE06": 0.45, "r2SCAN": 0.28, "r2SCAN_in_the_large_cell": 0.29}, "below_conduction_band_in_HSE06_eV": 0.3}], "levels_of_metastable_charges_between": [{"transition": "(+1/0)", "above_valence_band_eV": {"HSE06": 0.67}, "below_conduction_band_in_HSE06_eV": 0.08}, {"transition": "(0/-1)", "above_valence_band_eV": {"HSE06": 0.23}, "below_conduction_band_in_HSE06_eV": 0.52}]}, "O_i": {"stable_charges_in_HSE06": [0], "charge_transition_levels": []}}, "states": [{"method": "HSE06, with r²SCAN's change to the finer mesh in its energy", "charge": 1, "stable_for_fermi_levels_eV": [0.0, 0.75], "net_spin_μB": 0, "structure": "One O lies between the sites, with 1 H at 0.97 Å and 2 Ge at 1.90 Å. One H lies between the sites, with 1 O at 0.97 Å and 6 Ge at 2.36 to 2.76 Å. Those two atoms are 0.97 Å apart. Of the host's other atoms, these have drawn apart: Ge–Ge from 2.46 to 3.65 Å.", "energy_eV": {"HSE06": -581.567}, "of_which_Kumagai_Oba_correction_eV": 0.094, "nearest_atoms": ["O -0.34 0.34 0.00", "H 0.34 -0.34 0.00", "Ge -1.77 -0.34 -1.06", "Ge 0.33 1.77 1.06", "Ge 1.56 0.07 2.32", "Ge -0.08 -1.57 -2.32", "Ge 2.80 -1.36 0.72", "Ge 1.36 -2.81 -0.72", "Ge 1.50 2.98 -0.70", "Ge -2.98 -1.50 0.70"]}, {"method": "HSE06, with r²SCAN's change to the finer mesh in its energy", "charge": 0, "stable_for_fermi_levels_eV": null, "net_spin_μB": 1, "structure": "One O lies between the sites, with 2 Ge at 1.79 to 1.81 Å. One H lies between the sites, with 1 Ge at 1.57 Å. Those two atoms are 2.56 Å apart. Its largest moments, in μB, are 0.42 on Ge.", "energy_eV": {"HSE06": -580.22}, "of_which_Kumagai_Oba_correction_eV": 0}, {"method": "HSE06, with r²SCAN's change to the finer mesh in its energy", "charge": -1, "stable_for_fermi_levels_eV": null, "net_spin_μB": 0, "structure": "One O lies between the sites, with 1 H at 0.96 Å and 2 Ge at 2.02 to 2.21 Å. One H lies between the sites, with 1 O at 0.96 Å and 4 Ge at 2.27 to 2.56 Å. Those two atoms are 0.96 Å apart.", "energy_eV": {"HSE06": -579.981}, "of_which_Kumagai_Oba_correction_eV": 0.045}], "search": {"charges_tried": [-3, -2, -1, 0, 1, 2, 3], "r2SCAN_relaxations_in_the_small_cell": 390, "r2SCAN_relaxations_in_the_main_cell": 35, "HSE06_relaxations": 11}, "host_crystal": {"lattice": "relaxed in r²SCAN", "primitive_cell_Å": ["0.0000 2.8377 -2.8377", "-2.8373 -2.8377 0.0000", "0.0000 2.8377 2.8377"], "atoms_Å": ["Ge -2.1280 0.7094 -2.1283", "Ge -0.7093 2.1283 2.1283"], "static_permittivity_in_r2SCAN_xx_yy_zz": [17.6, 17.6, 17.6], "supercells": {"small": {"atoms": 64, "nearest_image_Å": 11.3}, "main": {"atoms": 216, "nearest_image_Å": 17.0, "matrix": [[3, 6, 3], [3, 0, 3], [3, 0, -3]], "k_point": [0.23, -0.23, -0.25]}, "large": {"atoms": 440, "nearest_image_Å": 23.7}}}, "run_times": ["search of many r²SCAN relaxations, four at a time, in the small cell, 12 runs (65 to 66 atoms): 906 to 3,433 s each on 16 vCPUs (AMD EPYC, Intel Xeon).", "r²SCAN relaxation, in the main cell: 79 s on 32 vCPUs (AMD EPYC).", "r²SCAN relaxation, in the main cell, 35 runs: 6 to 20 s each on one H100.", "HSE06 band edges, in the primitive cell (2 atoms): 10 s on 32 vCPUs (AMD EPYC).", "r²SCAN band edges, in the primitive cell, 2 runs (2 atoms): 6 to 20 s each on 32 vCPUs (AMD EPYC).", "HSE06 relaxation, in the main cell, 12 runs: 16 to 55 s each on one H100.", "r²SCAN single point, in the main cell on 2×2×2 k-points: 239 s on 32 vCPUs (AMD EPYC).", "r²SCAN single point, in the main cell on 2×2×2 k-points, 19 runs: 10 to 21 s each on one H100.", "r²SCAN single point, in the main cell, 7 runs: 5 to 8 s each on one H100.", "r²SCAN relaxation, in the large cell, 3 runs: 14 to 26 s each on one H100."]}